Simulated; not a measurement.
{"formula": "SrMn2O4", "space_group": "Pmmn", "property": "effective masses", "method": {"name": "r²SCAN+U without spin–orbit coupling or phonons, as the bare bands' conductivity masses, averaged over each edge's carriers at 300 K", "program": "The DFT code and BoltzTraP2 26.3.1"}, "notes": ["A carrier's mass is the harmonic mean over directions.", "The distance to the next band is the least at one k-point, among the states within 0.1 eV of the edge.", "The moments are held in their order, which a real crystal may have lost at 300 K. Another order, even of nearly the same energy, can halve or double a heavy mass.", "Values are capped at 50 mₑ. A heavier mass is only rough, and the interpolation's noise can make it far too light.", "These masses can depend strongly on the U, and with the same U two codes differed by a quarter in one of our tests. Real carriers in such a crystal may hop as small polarons, which are left out.", "Coordinates of k are in the reciprocal axes of the conventional cell.", "The remaining notes are on the crystal's structure and ground state.", "In our tests on oxides, the gap in r²SCAN with a U missed measured ones by 0.5 eV on average, and was about as often too wide as too narrow.", "r²SCAN+U can choose the wrong magnetic order, or give one to a crystal that really has none."], "caution": "Some of these results are doubtful; see the notes after them.", "structure": {"origin_choice": 2, "cell": {"a": 5.649, "b": 11.562, "c": 5.702}, "sites": [["Sr", "2a", 0.25, 0.25, 0.1733], ["Sr", "2b", 0.25, 0.75, 0.3928], ["Mn", "4c", 0, 0, 0], ["Mn", "4e", 0.25, 0.0099, 0.5227], ["O", "4e", 0.25, 0.0941, 0.8715], ["O", "4e", 0.25, 0.5905, 0.1235], ["O", "8g", 0.0012, 0.5983, 0.6166]], "relaxed_in": "r²SCAN+U (U = 1.7 eV on Mn)", "starting_structure": "a guess, made by putting other elements into another crystal's structure, and relaxing or resizing it with learned potentials"}, "values": {"electron_mass_mₑ": 2.9, "electron_masses_by_direction_mₑ": {"along a": 1.0, "along b": 40, "along c": "over 50"}, "electron_density_of_states_mass_mₑ": 8.7, "effective_density_of_conduction_states_at_300_K_per_cm3": 6.5e+20, "conduction_bottom_at": "near k = (0.5, 0, 0.22)", "distance_to_the_next_conduction_band_of_its_spin_eV": 0.0, "hole_mass_mₑ": 8.3, "hole_masses_by_direction_mₑ": {"along a": 4.3, "along c": 9.1, "along b": 46}, "hole_density_of_states_mass_mₑ": 11, "effective_density_of_valence_states_at_300_K_per_cm3": 8.7e+20, "valence_top_at": "zone-boundary point k = (0.5, 0, 0)", "distance_to_the_next_valence_band_of_its_spin_eV": 0.0}, "ground_state": {"method": "r²SCAN+U", "program": "dft", "energy_above_hull_meV_per_atom": 9, "magnetic_order": "antiferromagnetic"}, "notes_on_the_results": {"notes": ["The conduction band comes within 0.02 eV of its bottom at the zone-boundary point k = (0.5, 0, 0) too.", "Electrons, whose edge lies at a point near k = (0.5, 0, 0.22): 1.00 mₑ along a, 39.5 along b and 390 along c, with a harmonic mean of 2.92. Their band comes within 0.02 eV of that edge at the zone-boundary point k = (0.5, 0, 0), where the gap counts as direct. Their density-of-states mass, with all bands and valleys, is 8.72 mₑ. At the edge's own wavevector, the next band of its spin lies 0.04 eV higher. Among the states within 0.1 eV of the edge, that vertical distance falls to zero.", "The gap of these bands, 2.11 eV, is well under HSE06's, 3.57, but HSE06 can overstate the gaps of such compounds, so either may be the nearer.", "The remaining notes are on the crystal's structure and ground state.", "In its magnetic order, a distortion shifts atoms by up to 0.09 Å, which is averaged out in the structure that is given."], "on_the_method": {"known_error": "We have no test on magnets or on bands as narrow as its holes', whose masses depend strongly on the functional and the U, and whose real carriers often hop as small polarons."}}, "run_times": {"this_property": ["r²SCAN+U single point with band energies, 6 runs (28 atoms, 120 k-points, spin-polarised): from 49 s (bands at 2 k-points) to 5.2 min (bands at 320 k-points) on 16 vCPUs (AMD EPYC), summing to 17 min.", "BoltzTraP2, band interpolation and Boltzmann transport (28 atoms, 16 bands, 512 irreducible k-points): 10 s on 4 vCPUs (AMD EPYC).", "Together these used 4.7 vCPU-hours."]}}